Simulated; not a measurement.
{"formula": "KTaO3", "space_group": "Pm-3m", "property": "the optical frequencies, with the atoms that move in each", "method": {"name": "lattice dynamics at Γ, starting from the crystal as relaxed in B3LYP", "program": "our DFT code", "run_in": "B3LYP", "as_run": ["Our DFT code calculated the vibrations at Γ by perturbation theory in B3LYP, for the relaxed crystal."], "in_general": "The harmonic frequencies at the zone centre of the primitive cell are calculated in the ground state's own method and magnetic order, for a metal or an insulator. They leave out the longitudinal shift, anharmonicity and the rest of the zone, so they can't show that a crystal is stable. Against 15 or more crystals' measurements, r²SCAN's and HSE06's highest frequency was typically 2 or 3% off, more if soft. Our DFT code gives the force constants, or VASP the forces on displaced atoms, from which our own scripts take them. The scripts impose the crystal's symmetry and the acoustic sum rule, and find the modes.", "caveats": ["An imaginary frequency means that in B3LYP the crystal would distort along that vibration."]}, "notes": ["Our DFT code calculated the vibrations at Γ by perturbation theory in B3LYP, for the relaxed crystal."], "caution": "Some of these results are doubtful; see the notes after them.", "structure": {"cell": {"a": 4.017}, "sites": [["K", "1a", 0, 0, 0], ["Ta", "1b", 0.5, 0.5, 0.5], ["O", "3c", 0, 0.5, 0.5]], "relaxed_in": "B3LYP", "starting_structure": "a measured one from the Crystallography Open Database"}, "values": {"lowest_optical_vibration_at_Γ_in_cm⁻¹": -102, "highest_vibration_at_Γ_without_the_longitudinal_shift_in_cm⁻¹": 517}, "notes_on_the_results": {"notes": ["Optical vibrations at Γ in cm⁻¹, each with the element that has the largest share of its kinetic energy: 102i (×3, 74% O), 184 (×3, 84% K), 276 (×3, 100% O), 517 (×3, 100% O). In a polar crystal these are the transverse frequencies.", "An imaginary frequency means that in B3LYP the crystal would distort along that vibration. Moving the atoms along the vibration at 102i cm⁻¹ would lower the space group to P4mm, R3m or Amm2, or further, depending on how its components are combined.", "With an imaginary vibration, no element's frequency in step with its copies is given, nor the root mean square of all."]}, "run_times": {"this_calculation": ["Our DFT code, B3LYP DFPT Γ-point phonons with their ground state (5 atoms, 128 k-points): 55 s on 16 vCPUs (Intel Xeon)."]}}